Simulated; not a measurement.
{"material": "amorphous C₆₆H₂₆Si₈ at 2.274 g/cm³", "nominal_atomic_percent": {"C": 66.0, "H": 26.0, "Si": 8.0}, "how_its_cells_were_made": "Learned potentials (NEPs) cooled 6 melts of about 123 atoms (starting temperature 3900 to 4000 K) at 8.8 to 140 K/ps, at the stated density. Of several coolings of each, the amorphous one of lowest energy was annealed by the learned potential PET-MAD. The amorphous ones were 6 from NEP89. VASP, in r²SCAN+rVV10 without spin, then relaxed each glass's atoms at 0 K. Springs hindered gas molecules from forming while it was hot. The density is an input. So fast a quench leaves far more dangling bonds than a real film has, and the composition may really crystallise or unmix.", "cells": 6, "density": {"method": "It's an input.", "g_per_cm3": 2.27}, "pressure": {"method": "The static pressure at that density, in r²SCAN+rVV10 by our DFT code.", "known_error": "It was within 1.5 GPa of VASP's in 19 films. It depends on the quench, and isn't a prediction of a deposited film's stress.", "gpa": 8.0}, "thermal_conductivity": {"method": "Calculated by the harmonic theory of Allen and Feldman, in r²SCAN+rVV10 without spin, by our plane-wave PAW DFT code. That relaxed each cell's atoms again at its volume, to 0.003 eV/Å, and found its force constants by perturbation theory, at 500 eV and the k-point (¼, ¼, ¼). They were interpolated to 4×4×4 wavevectors. The long-ranged forces of the Born charges are left out in every cell, where the filled and empty levels at that k-point, which may be a defect's, lie within 0.5 eV, and the levels there are smeared by 0.05 eV. A mode's diffusivity sums its couplings to the others by the heat flux, and we gave that sum's delta function a Gaussian's standard deviation of 2.3 to 2.5 meV, which is four spacings of the lower half of the modes. The modes have Bose–Einstein statistics, and the structure is frozen at every temperature. Anharmonicity, the long free paths of sound waves, any electrons' heat and a film's interfaces are left out.", "known_error": "It failed its check, and can read far too low. For 17 films of silicon nitride, silicon and carbon at room temperature, it gave a median 0.7 of the measured value, and 0.4 to 1.0 for eight in ten. It told them apart no better than one constant does. Hydrogenated silicon came out at a third of the measured value, and a bulk diamond-like carbon at under a tenth. Three carbon films read 0.8 to 1.5 at room temperature, and 0.4 to 0.9 at 100 K.", "numerical_tests": "In tests on ten networks' cells, more k-points moved the value at 300 K by 1% or less, and the Born charges' forces by up to 3%. Twice the atoms raised silicon's by 11%. VASP's force constants, with our own sum, agreed within about 1% in one cell.", "cautions": ["Some of these results are doubtful; see the notes after them."], "at_300_k_w_per_m_k": 1.16, "its_standard_error_over_the_cells": 0.03, "by_cell_at_300_k_w_per_m_k": {"1": 1.21, "2": 1.15, "3": 1.15, "4": 1.18, "5": 1.23, "6": 1.04}, "thermal_diffusivity_at_300_k_mm2_per_s": 0.607, "by_temperature_w_per_m_k": {"100 K": 0.393, "150 K": 0.638, "200 K": 0.848, "250 K": 1.02, "300 K": 1.16, "400 K": 1.36, "500 K": 1.5, "600 K": 1.58}, "notes_on_the_results": {"cautions": ["In cell 2, some interpolated modes away from Γ are imaginary, and are left out.", "In cells 1, 2, 4, 5 and 6, halving or doubling the Gaussian changes the value at 100 K by 15 to 19%."]}}, "minimum_thermal_conductivity": {"method": "Cahill and Pohl's formula, for comparison, with the speeds of sound from Voigt's averages of VASP's r²SCAN+rVV10 elastic constants. For those a learned potential proposed how the ions follow a strain.", "known_error": "For 17 films, the value at 300 K was a median 0.75 of the measured one, and 0.55 to 1.5 for eight in ten. It told them apart no better than one constant does.", "longitudinal_and_transverse_speeds_km_per_s": [10.5, 5.88], "at_300_k_w_per_m_k": 1.8, "at_high_temperature_w_per_m_k": 3.2}, "thermodynamics": {"method": "Our harmonic sums over the same r²SCAN+rVV10 modes of our DFT code, at constant volume.", "known_error": "They weren't checked against measurements. They leave out anharmonicity, expansion, the glass transition and the configurational entropy.", "heat_capacity_j_per_g_k": {"100 K": 0.172, "150 K": 0.336, "200 K": 0.507, "250 K": 0.678, "300 K": 0.841, "400 K": 1.13, "500 K": 1.36, "600 K": 1.54}, "vibrational_entropy_at_300_k_j_per_k_and_mole_of_atoms": 5.96, "zero_point_energy_mev_per_atom": 193.0}, "vibrations": {"method": "Our sums over the same harmonic r²SCAN+rVV10 modes and Allen–Feldman diffusivities of our DFT code, with the cells pooled. A participation ratio is 1 where all atoms share a mode's energy equally.", "known_error": "They weren't checked against measurements. In four cells of various glasses, VASP's wavenumbers agreed within about 5 cm⁻¹ (root mean square). So small a cell describes the lowest band poorly, and overstates a localised mode's participation ratio.", "columns": ["per cent of the modes", "their mean diffusivity in mm²/s", "per cent of the conductivity at 300 K", "their mean participation ratio at Γ"], "by_wavenumber_per_cm": {"0 to 200": [4.6, 1.28, 26.4, 0.27], "200 to 400": [12.4, 0.719, 35.2, 0.32], "400 to 600": [13.3, 0.548, 21.8, 0.38], "600 to 800": [13.7, 0.393, 10.9, 0.36], "800 to 1000": [11.5, 0.255, 3.6, 0.26], "1000 to 1200": [11.8, 0.175, 1.5, 0.23], "1200 to 1400": [13.5, 0.098, 0.5, 0.17], "1400 to 1600": [8.3, 0.036, 0.1, 0.09], "1600 to 1800": [2.1, 0.011, 0.0, 0.03], "2000 to 2200": [0.1, 0.0, 0.0, 0.01], "2200 to 2400": [0.2, 0.0, 0.0, 0.01], "2400 to 2600": [0.1, 0.0, 0.0, 0.01], "2800 to 3000": [1.5, 0.0, 0.0, 0.01], "3000 to 3200": [5.2, 0.001, 0.0, 0.01], "3200 to 3400": [1.4, 0.001, 0.0, 0.01], "3400 to 3600": [0.1, 0.0, 0.0, 0.01]}}, "run_times": ["r²SCAN+rVV10 relaxation, perturbation theory and Allen–Feldman sums in our DFT code, 6 runs (122 to 124 atoms): 478 to 542 s each on 16 vCPUs (AMD EPYC)."]}